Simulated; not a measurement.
{"series": "Capture at the levels of B_Si–P_Si in β-Si₃N₄", "what_changes": "the charge", "about": "These values are gathered from the members' own records, and the series may have further members that aren't given here. A pair of members is compared in the methods that have both. The methods disagree on it if two put it in opposite orders, each by more than any stated margin, and it's otherwise too close to tell if one is within that margin. Signs are counted likewise. A percentage is null where the mean size is within the margin. Agreement between methods doesn't show that they're right.", "quantities": [{"quantity": "the level above the valence band, in eV", "methods_and_checks": ["DFT, in supercells of 120 to 224 sites, with the screened hybrid HSE06, r²SCAN with 1/ε∞ of exact exchange (DD-r²SCAN), the middle-range hybrid HISS and plain r²SCAN. Each has its own band edges and its own curves, along the line between the two charges' minima. A small v is a vacancy. HSE06's levels passed their lab check, missing 55 measured ones, mostly in Si, Ge and GaN, by 0.13 eV on average (10% of the gap), while HISS's and r²SCAN's failed it. HSE06's differences within a host missed by 0.14 eV, nearly their own mean size, its only three in oxides were about 0.4 eV too shallow, and no gate oxide or silicon nitride was checked."], "members": [{"member": "(+1/0)", "note": "It's outside the gap in r²SCAN.", "HSE06": 0.33, "DD-r²SCAN": 0.91, "HISS": 0.78, "r²SCAN": -0.12}, {"member": "(0/-1)", "note": "-1 is never the stable charge. Its own record has further notes.", "HSE06": 4.99, "DD-r²SCAN": 5.56, "HISS": 5.65, "r²SCAN": 4.28}, {"member": "(-2/-3)", "note": "-3 is never the stable charge. Its own record has further notes. In B_Si–P_Si(-2), P has left its site. In B_Si–P_Si(-3), P has left its site.", "HSE06": 5.61, "DD-r²SCAN": 6.09, "HISS": 6.15, "r²SCAN": 4.89}], "agreement": {"margin": 0.03, "all methods": {"on_each_pair's_order": {"disagree": 0}}, "DD-r²SCAN against HSE06": {"on_each_member's_sign": {"disagree": 0}, "on_each_pair's_order": {"disagree": 0}, "mean_difference": 0.543, "mean_absolute_difference_as_percent_of_the_mean_size": 14.9, "mean_absolute_difference_in_changes_between_members_as_percent_of_their_mean_size": 1.9}, "HISS against HSE06": {"on_each_member's_sign": {"disagree": 0}, "on_each_pair's_order": {"disagree": 0}, "mean_difference": 0.55, "mean_absolute_difference_as_percent_of_the_mean_size": 15.1, "mean_absolute_difference_in_changes_between_members_as_percent_of_their_mean_size": 4.0}, "r²SCAN against HSE06": {"on_each_pair's_order": {"disagree": 0}, "mean_difference": -0.627, "mean_absolute_difference_as_percent_of_the_mean_size": 17.2, "mean_absolute_difference_in_changes_between_members_as_percent_of_their_mean_size": 5.1}}}, {"quantity": "the mean of the two charges' relaxation energies, in eV", "methods_and_checks": ["DFT, in supercells of 120 to 224 sites, with the screened hybrid HSE06, r²SCAN with 1/ε∞ of exact exchange (DD-r²SCAN), the middle-range hybrid HISS and plain r²SCAN. Each has its own band edges and its own curves, along the line between the two charges' minima. A small v is a vacancy. These missed their lab check: 20 in HSE06, mostly in GaN, were too large by 0.17 eV on average (53% of their mean), as an offset and not a factor, though changes within a host were good to 28%."], "members": [{"member": "(+1/0)", "note": "HSE06's, DD-r²SCAN's and r²SCAN's rest on an extended curve.", "HSE06": 0.84, "DD-r²SCAN": 1.02, "HISS": 1.08}, {"member": "(0/-1)", "note": "-1 is never the stable charge. Its own record has further notes. HSE06's, DD-r²SCAN's, HISS's and r²SCAN's rest on an extended curve.", "HSE06": 1.64, "DD-r²SCAN": 1.81, "HISS": 1.81, "r²SCAN": 1.62}, {"member": "(-2/-3)", "note": "-3 is never the stable charge. Its own record has further notes. In B_Si–P_Si(-2), P has left its site. In B_Si–P_Si(-3), P has left its site. HSE06's, DD-r²SCAN's, HISS's and r²SCAN's rest on an extended curve.", "HSE06": 1.8, "DD-r²SCAN": 1.98, "HISS": 2.07, "r²SCAN": 1.69}]}, {"quantity": "the classical barrier to capturing an electron, in eV, where the level is in the gap and the curves give one under 2.5", "methods_and_checks": ["DFT, in supercells of 120 to 224 sites, with the screened hybrid HSE06, r²SCAN with 1/ε∞ of exact exchange (DD-r²SCAN), the middle-range hybrid HISS and plain r²SCAN. Each has its own band edges and its own curves, along the line between the two charges' minima. A small v is a vacancy. These missed their lab check: half of 16 in HSE06 were 0.12 to 2.3 eV where the measured activation energy is under 0.09, so a high one doesn't show that the real capture is slow."], "members": [{"member": "(+1/0)", "note": "HSE06's is over 2.5."}, {"member": "(0/-1)", "note": "-1 is never the stable charge. Its own record has further notes. HSE06's, DD-r²SCAN's, HISS's and r²SCAN's rest on an extended curve.", "HSE06": 0.08, "DD-r²SCAN": 0.01, "HISS": 0.07}, {"member": "(-2/-3)", "note": "-3 is never the stable charge. Its own record has further notes. In B_Si–P_Si(-2), P has left its site. In B_Si–P_Si(-3), P has left its site."}]}, {"quantity": "the classical barrier to capturing a hole, in eV, where the level is in the gap and the curves give one under 2.5", "methods_and_checks": ["DFT, in supercells of 120 to 224 sites, with the screened hybrid HSE06, r²SCAN with 1/ε∞ of exact exchange (DD-r²SCAN), the middle-range hybrid HISS and plain r²SCAN. Each has its own band edges and its own curves, along the line between the two charges' minima. A small v is a vacancy. These missed their lab check: half of 16 in HSE06 were 0.12 to 2.3 eV where the measured activation energy is under 0.09, so a high one doesn't show that the real capture is slow."], "members": [{"member": "(+1/0)", "note": "HSE06's and DD-r²SCAN's rest on an extended curve.", "HSE06": 0.07, "DD-r²SCAN": 0.0, "HISS": 0.01}, {"member": "(0/-1)", "note": "-1 is never the stable charge. Its own record has further notes."}, {"member": "(-2/-3)", "note": "-3 is never the stable charge. Its own record has further notes. In B_Si–P_Si(-2), P has left its site. In B_Si–P_Si(-3), P has left its site. HSE06's is not found, as the level stops moving."}]}]}